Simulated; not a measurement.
{"formula": "ErYCBr2", "space_group": "P3m1", "property": "refractive index and optical absorption", "method": {"name": "r²SCAN+rVV10 by independent particles, moved to HSE06's gap, without excitons, local fields, phonons or spin–orbit coupling", "program": "our DFT code", "known_error": "We have no test with 4f electrons held in the core, and in our tests on 54 other crystals with direct gaps over 1.2 eV, it missed the refractive index measured below the gap by 3% on average."}, "notes": ["Local fields would lower the index and the absorption most for light polarised perpendicular to its layers. In our tests on four layered semiconductors, that index less the one within the layers was 0.2 to 0.6 too high, so a large birefringence may be half the real one, and a small one many times too small or of the wrong sign. The 4f electrons of Er are held in the core, so every transition from or to them is missing, and the real crystal can absorb light below these onsets.", "The onsets share the error of HSE06's gap. In our tests on six semiconductors with 4f electrons in the core, HSE06's gap was narrower than the measured one, mostly an edge of absorption, by 0.35 eV on average and by up to 0.6.", "The remaining notes are on the crystal's structure and ground state.", "Er is calculated as trivalent, with its 4f electrons held in the core, so their moment and levels are left out. Its PAW file is pslibrary's, regenerated with an added f projector that was set by agreement with VASP.", "The gap in r²SCAN+rVV10 is typically 20 to 30% too narrow, by our tests."], "values": {"refractive_index_at_long_wavelengths": 2.59, "electronic_permittivity": 6.72, "refractive_index_at_589_nm": 2.55, "refractive_index_at_589_nm_by_polarisation": {"across c": 2.57, "along c": 2.63}, "birefringence_at_long_wavelengths": 0.288, "birefringence_at_589_nm": 0.06, "abbe_number": null, "onset_of_direct_absorption_at_1_per_μm_eV": 1.65, "onset_above_band_gap_eV": 0.12, "onset_of_direct_absorption_at_10_per_μm_eV": 1.69, "direct_absorption_at_589_nm_per_μm": 19, "efficiency_of_an_ideal_solar_cell_0.5_μm_thick_by_direct_absorption_percent": 27.3}, "structure": {"cell": {"a": 3.721, "c": 9.691}, "sites": [["Er", "1a", 0, 0, 0], ["Y", "1b", "1/3", "2/3", 0.2722], ["C", "1c", "2/3", "1/3", 0.134], ["Br", "1a", 0, 0, 0.4714], ["Br", "1b", "1/3", "2/3", 0.8047]], "relaxed_in": "r²SCAN+rVV10", "starting_structure": "a calculated one from the Open Quantum Materials Database"}, "ground_state": {"method": "r²SCAN+rVV10", "program": "our DFT code", "energy_above_hull_meV_per_atom": 2, "magnetic_order_without_4f_moments": "none"}, "notes_on_the_results": {"notes": ["Every transition is moved up by 0.47 eV, which makes the least direct gap 1.65 eV, as in HSE06. The band gap in HSE06 is 1.54 eV, and without phonons nothing is absorbed between the two.", "The transition across r²SCAN+rVV10's least direct gap, at M, is allowed: its Kane energy 2|p|²/m is 1.11 eV, as a mean over polarisations (1.7 across c and 0.00 along c).", "Some polarisation reaches 1 per μm at 1.65 eV, and at 1.88 eV all of them do, a spread of 0.22 eV. By axis, it is first reached at 1.65 eV across c and 1.88 eV along c.", "Up to 9 eV, the mean ε₂, smoothed by 0.1 eV, has 5 peaks, of which the lowest in energy and the most prominent are 5.4 at 1.9 eV, 4.1 at 3.1 eV, 6.1 at 6.9 eV and 8.4 at 7.8 eV.", "Light of 589 nm lies above the direct gap, so the index there is the real part of a complex one, which we haven't tested and which can change fast with the wavelength. The mean index doesn't rise from 656 nm to 486, where it is 2.89 and 2.37, so it has no Abbe number.", "Sunlight (AM1.5G) offers 27.7 mA/cm² above the band gap of 1.54 eV, of which a film 500 nm thick on a mirror, with no reflection at its front, absorbs 24.0 by direct transitions. With only the radiative loss of a perfect absorber with that gap, a film's efficiency would be 27.3%."]}, "run_times": {"this_property": ["Our DFT code, HSE06 single point with band energies (5 atoms, 144 k-points, bands at 4 k-points): 54 s on 16 vCPUs (Intel Xeon).", "Our DFT code, r²SCAN+rVV10 single point with independent-particle optics (5 atoms, 144 k-points, 53 bands, k·p interpolation between the k-points): 17 s on 4 vCPUs (AMD EPYC).", "Our DFT code, r²SCAN+rVV10 single point with independent-particle optics (5 atoms, 144 k-points, 1 k-point for the optics, 19 empty bands): 8 s on 4 vCPUs (AMD EPYC).", "Together these used 16 vCPU-minutes."]}}